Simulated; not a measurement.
{"formula": "LiBF4·H2O", "space_group": "Pnna", "property": "core-level shift in X-ray photoemission", "of": {"line": "Li 1s", "reference": "lithium, in space group 229"}, "method": {"name": "r²SCAN without spin–orbit coupling, with a core electron taken out of one atom in a supercell of 144 atoms, and the valence electrons relaxed (ΔSCF). Our own script subtracts the reference crystal's result", "program": "VASP 6.6.1, with our DFT code and pydefect 0.10.1 for a charged supercell's images", "known_error": "In our tests on 16 lines of oxides with a gap, 11 shifts were 0.4 to 1.5 eV above the measured ones, by 1.1 on average, and the others, which were Ti's and those of the narrow-gap Bi₂O₂Se, were up to 0.8 below them."}, "notes": ["The hole leaves the supercell charged. The screening part includes a correction of +0.97 eV for its periodic images, with the electrons' permittivity of 1.8 to 1.9 that our DFT code gives in r²SCAN.", "Counted from the valence band's top, as the known error's measurements of such crystals are too, a shift tells as much of that top as of the atom's charge. Counted from the Fermi level, as most spectra are, the line would lie higher by up to that top's real distance from the conduction band. The top is r²SCAN's, whose error differs between kinds of state, so a small shift between two crystals with unlike tops may be the functional's.", "The sites of Li are numbered as the structure lists them, and a value without a site is the mean over its atoms.", "A positive shift is a higher binding energy than the reference's. The initial-state part is from the level's depth in the ground state, and the screening part is positive where the hole is screened less well than in the reference. Satellites, vibrations and surfaces are left out.", "The level's depth is from the crystal's own cell, and the screening part from two runs of the supercell with the same settings, with the hole and without. There the hole's atom is a species of its own, and the others may have softer PAW files.", "The reference was calculated at its measured structure.", "The remaining notes are on the crystal's structure and ground state.", "The gap in r²SCAN is typically 20 to 30% too narrow, by our tests."], "values": {"binding_energy_from_the_valence_band_top_eV": 52.6, "binding_energy_shift_eV": -2.1, "initial_state_part_eV": -5.91, "screening_part_eV": 3.81, "binding_energy_from_the_valence_band_top_by_site_eV": {"Li1": 52.61, "Li2": 52.6}, "binding_energy_shift_by_site_eV": {"Li1": -2.09, "Li2": -2.1}, "initial_state_part_by_site_eV": {"Li1": -5.91, "Li2": -5.91}, "screening_part_by_site_eV": {"Li1": 3.82, "Li2": 3.81}, "counted_from": "the valence band's top", "reference_counted_from": "the Fermi level"}, "structure": {"cell": {"a": 10.081, "b": 13.215, "c": 5.045}, "sites": [["Li", "4c", 0.25, 0, 0.0344], ["Li", "4d", 0.1315, 0.25, 0.25], ["H", "8e", 0.0314, 0.0999, 0.0305], ["H", "8e", 0.1234, 0.1465, 0.8222], ["B", "8e", 0.1284, 0.6252, 0.982], ["O", "8e", 0.1213, 0.1239, 0.0046], ["F", "8e", 0.0144, 0.6854, 0.9909], ["F", "8e", 0.127, 0.5573, 0.1945], ["F", "8e", 0.1302, 0.5713, 0.7416], ["F", "8e", 0.2419, 0.6862, 0.9959]], "relaxed_in": "r²SCAN", "starting_structure": "a calculated one from the Materials Project"}, "ground_state": {"method": "r²SCAN", "program": "our DFT code", "energy_above_hull_meV_per_atom": 0, "magnetic_order": "none"}, "run_times": {"this_property": ["Our DFT code, r²SCAN DFPT permittivity and Born charges with their ground state (72 atoms, 16 k-points, further k-points of its own for the field's response): 40 s on 16 vCPUs (AMD EPYC).", "pydefect, image-charge correction: 1 s on 4 vCPUs (Intel Xeon).", "Its runs, timed or not, include those on its reference."]}}